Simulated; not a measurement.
{"formula": "WCoNi", "space_group": "Imm2", "property": "relaxed structure and formation energy", "method": {"name": "r²SCAN", "program": "dft", "known_error": "On magnetic metals in our tests, it missed measured formation enthalpies by 0.08 eV per atom and volumes by 2% on average. Its competing phases and elements may have used any of our builds. Put on one zero, their energies agreed within 0.13 meV per atom in nine of ten, but about one magnetic run in fifty ended in another state."}, "notes": ["A learned potential took the relaxation's first steps, and DFT finished it. No distortion of lower symmetry was looked for, except any that an order of spins or orbitals brings, so the crystal may be unstable against one.", "The values with spin–orbit coupling rest on a further run, with no atom moved and the spins started along c. All the others leave it out.", "The hull is built from a list of measured and predicted phases of these elements, in the same method. Most of those were relaxed by a learned potential and then loosely by DFT, which in a few left the potential's cell as it was.", "In our tests the cohesive energies of 22 transition metals missed by 0.4 eV per atom on average, and a compound carries its elements' errors in proportion.", "The states at the Fermi level are averaged over about 0.1 eV.", "The formation energy is relative to bcc W, ferromagnetic fcc Co (lower in r²SCAN than its usual form) and ferromagnetic fcc Ni.", "Our list of phases has no other structure of this formula, so none was compared.", "r²SCAN puts the magnetic metals Cr, Fe and Co too low in energy beside many of their compounds, so one that has been made can seem unstable, most of all where that element is among its competing phases. In our tests, the formation energies of CoSb, Co₂P, Zr₂Co, HfCo₂, FeGe, FeSi and Cr₃Si lay about 0.1 to 0.2 eV per atom above measured ones, but those of Pt's alloys with Cr or Fe (CrPt₃, FePt, FePt₃ and Fe₃Pt) lay about as far below.", "r²SCAN can give a metal moments that are too large, or that the real one lacks, and can choose the wrong order."], "caution": "Some of these results are doubtful; see the notes after them.", "structure": {"cell": {"a": 2.987, "b": 3.156, "c": 7.803}, "sites": [["W", "2a", 0, 0, 0], ["Co", "2a", 0, 0, 0.3306], ["Ni", "2a", 0, 0, 0.6691]], "relaxed_in": "r²SCAN", "before_relaxation": {"source": "a calculated one from the Alexandria database", "space_group": "Imm2", "cell": {"a": 2.656, "b": 3.599, "c": 7.776}, "sites": [["W", "2a", 0, 0, 0], ["Co", "2a", 0, 0, 0.3324], ["Ni", "2a", 0, 0, 0.671]]}}, "values": {"formation_energy_eV_per_atom": 0.069, "energy_above_hull_meV_per_atom": 99, "cohesive_energy_eV_per_atom": 5.71, "band_gap_eV": 0.0, "states_at_fermi_level_per_eV_per_atom": 0.29, "unenhanced_sommerfeld_coefficient_mJ_per_K2_per_mol_of_atoms": 0.67, "density_g_per_cm3": 13.61, "volume_Å3_per_atom": 12.26, "magnetic_order": "antiferromagnetic", "kind_of_order_is_decided_in_this_method": true, "net_moment_μB_per_formula_unit": 0.0, "formation_energy_with_spin_orbit_eV_per_atom": 0.078, "band_gap_with_spin_orbit_eV": 0.0, "states_at_fermi_level_with_spin_orbit_per_eV_per_atom": 0.28, "dimensions_of_bonding": 3, "is_polar": true, "nearest_neighbours_Å": {"Co–Ni": 2.51, "W–Ni": 2.54}, "neighbours": {"W": "5 Ni (4 at 2.54 and 1 at 2.58 Å), 5 Co (4 at 2.54 and 1 at 2.58 Å) and 4 W (2 at 2.99 and 2 at 3.16 Å)", "Co": "5 Ni (4 at 2.51 and 1 at 2.64 Å), 5 W (4 at 2.54 and 1 at 2.58 Å) and 2 Co at 2.99 Å", "Ni": "5 Co (4 at 2.51 and 1 at 2.64 Å) and 5 W (4 at 2.54 and 1 at 2.58 Å)"}, "shortest_distances_of_other_pairs_Å": {"Ni–Ni": 2.99}, "lowest_mixture_of_other_formulas": [{"formula": "WNi3", "space_group": "Pmmn", "share_of_atoms": 0.444, "formation_energy_eV_per_atom": -0.068, "structure_is_by_analogy": true}, {"formula": "Co", "share_of_atoms": 0.333}, {"formula": "W", "share_of_atoms": 0.222}], "energy_above_that_mixture_meV_per_atom": 99}, "notes_on_the_results": {"notes": ["The crystal's relaxation moved far from the starting structure.", "Its electrons could fill whole bands, but these overlap the next by at least 0.71 eV."]}, "run_times": {"relaxation_and_ground_state": ["The learned potential PET-OMat, first guess at the structure, which DFT may not use (3 atoms): 11 s on 4 vCPUs (AMD EPYC).", "r²SCAN single point, 14 runs: from 5 s (3 atoms, 1,200 k-points, light settings) to 29 s (6 atoms, 640 k-points, spin-polarised, light settings) on 4 vCPUs (AMD EPYC), summing to 3.6 min.", "r²SCAN single point, 6 runs (spin-polarised): from 14 s (6 atoms, 800 k-points, light settings) to 21 s (6 atoms, 1,344 k-points) on 16 vCPUs (AMD EPYC), summing to 1.8 min.", "r²SCAN relaxation, 4 runs (3 atoms): from 13 s (1,125 k-points, 2 steps) to 47 s (1,125 k-points, spin-polarised, 9 steps) on 4 vCPUs (AMD EPYC), summing to 1.9 min.", "r²SCAN relaxation, 3 runs (spin-polarised): from 15 s (3 atoms, 5,400 k-points, 4 steps) to 19 s (6 atoms, 525 k-points, 7 steps) on 16 vCPUs (AMD EPYC), summing to 50 s.", "r²SCAN single point with band energies, 7 runs (6 atoms, 1,344 k-points, spin-polarised): from 17 s (bands at 31 k-points) to 44 s (bands at 803 k-points) on 16 vCPUs (AMD EPYC), summing to 3.8 min.", "r²SCAN single point with density of states (6 atoms, 300 k-points, 2,400-point k-mesh for the density of states, spin-polarised): 26 s on 16 vCPUs (AMD EPYC).", "r²SCAN+SOC single point with density of states (6 atoms, 300 k-points, 2,400-point k-mesh for the density of states): 33 s on 16 vCPUs (AMD EPYC).", "Together these used 2.4 vCPU-hours."]}}